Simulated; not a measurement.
{"formula": "Li2MgPt2Si2", "space_group": "R-3m", "property": "Bader charges", "method": {"name": "r²SCAN, with Bader's analysis of the density", "program": "our DFT code", "known_error": "In our tests on over 100 crystals, our DFT code's and VASP's mean charges of an element differed by 0.01 e in the median, and by about 0.3 e at most, in perchlorates, where our DFT code's match a calculation with all the electrons."}, "notes": ["A Bader charge is not an oxidation state: in a salt it's usually smaller, and in an alloy it also counts how the atoms share the space.", "Our own script averages the atoms' charges, and gives any maximum of the density on a bond between two like atoms of a non-metal or metalloid to those atoms.", "Electrons between the atoms, as in an electride, count as an atom's unless the density has a maximum there.", "The values leave out spin–orbit coupling."], "values": {"mean_charges_e": {"Li": 0.86, "Mg": 1.65, "Pt": -2.11, "Si": 0.43}, "mean_basin_volumes_Å3": {"Li": 3.5, "Mg": 5.2, "Pt": 29.8, "Si": 17.0}}, "structure": {"cell": {"a": 4.179, "c": 20.975}, "sites": [["Li", "6c", 0, 0, 0.1374], ["Mg", "3a", 0, 0, 0], ["Pt", "6c", 0, 0, 0.2661], ["Si", "6c", 0, 0, 0.4065]], "relaxed_in": "r²SCAN", "starting_structure": "a calculated one from the Alexandria database"}, "ground_state": {"method": "r²SCAN", "program": "our DFT code", "energy_above_hull_meV_per_atom": 11, "magnetic_order": "none"}, "run_times": {"this_property": ["Our DFT code, r²SCAN single point with Bader charges (7 atoms, 864 k-points): 20 s on 4 vCPUs (Intel Xeon)."]}}